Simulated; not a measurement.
{"formula": "Sr2AgAu2", "space_group": "Immm", "property": "Mössbauer parameters", "of": {"nucleus": "197Au"}, "method": {"name": "r²SCAN", "program": "dft", "known_error": "Those of linear gold(I) were 11 to 38% too small, and those of square-planar gold(III) up to 1.9 mm/s off, most of all where the measured one is near zero."}, "notes": ["Spin–orbit coupling is left out, which can move the gradients at and beside Au. In our tests it moved some heavy elements' by next to nothing, and Bi's in Bi₂Se₃ by over half.", "The line was fitted to shifts from −1.47 to +2.45 mm/s, so one outside that range may be further off."], "structure": {"cell": {"a": 4.429, "b": 6.716, "c": 8.937}, "sites": [["Sr", "4i", 0, 0, 0.2889], ["Ag", "2b", 0, 0.5, 0.5], ["Au", "4g", 0, 0.2843, 0]], "relaxed_in": "r²SCAN", "starting_structure": "a calculated one from the Open Quantum Materials Database"}, "values": {"sites": {"Au": {"isomer_shift_mm_per_s": null, "quadrupole_splitting_mm_per_s": 2.62, "Vzz_1e21_V_per_m2": 24.3, "asymmetry": 0.35, "Vzz_axis": "along c"}}}, "ground_state": {"method": "r²SCAN", "program": "dft", "energy_above_hull_meV_per_atom": 33, "magnetic_order": "none"}, "notes_on_the_results": {"notes": ["The parameters are for atoms at rest. Velocities are for the γ ray of 77.3 keV. The splitting has the sign of eQVzz, for the ground level's tabulated quadrupole moment Q of +547 mb (Stone, IAEA, INDC(NDS)-0833, 2021).", "At Au the isomer shift comes out as +6.17 mm/s.", "By Löwdin's projections in the DFT code, Au's d orbitals hold 9.72 electrons, and dxy + dx²−y² − (dxz + dyz)/2 − dz² is +0.02, with z along the axis of Vzz. These counts move charge from anions to cations, so they compare only between sites with like neighbours, and to about 0.03 electron. A positive imbalance makes Vzz more positive, but uneven p orbitals, which aren't counted, often outweigh it.", "The isomer shift is against a source in Pt, from the density at the nucleus by a straight line that is fitted to the measured shifts of 12 sites. It misses those by nearly a fifth of their range, so the shift isn't given as a value.", "The remaining notes are on the crystal's structure and ground state.", "The crystal's relaxation began in space group C2/m with 5 atoms in the primitive cell, and ended within 0.03 Å of the higher symmetry of space group Immm.", "Another structure of this formula, one from Alexandria in space group C2/m, lies 14 meV per atom below the crystal."]}, "run_times": {"this_property": ["r²SCAN single point with electric field gradients (5 atoms, 2,880 k-points): 50 s on 4 vCPUs (Intel Xeon).", "r²SCAN single point with electric field gradients on a coarser k-mesh as a check (5 atoms, 1,536 k-points): 29 s on 4 vCPUs (Intel Xeon).", "r²SCAN single point (5 atoms, 648 k-points): 20 s on 4 vCPUs (AMD EPYC).", "Together these used 6.6 vCPU-minutes."]}}